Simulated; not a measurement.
{"formula": "Ca(BH4)2", "space_group": "P4_2/m", "property": "Bader charges", "method": {"name": "r²SCAN, with Bader's analysis of the density", "program": "our DFT code", "known_error": "In our tests on over 100 crystals, our DFT code's and VASP's mean charges of an element differed by 0.01 e in the median, and by about 0.3 e at most, in perchlorates, where our DFT code's match a calculation with all the electrons."}, "notes": ["A Bader charge is not an oxidation state: in a salt it's usually smaller, and in an alloy it also counts how the atoms share the space.", "Our own script averages the atoms' charges, and gives any maximum of the density on a bond between two like atoms of a non-metal or metalloid to those atoms.", "The remaining notes are on the crystal's structure and ground state.", "The gap in r²SCAN is typically 20 to 30% too narrow, by our tests."], "caution": "The crystal's structure or ground state is in some doubt; see the notes after the results.", "structure": {"cell": {"a": 6.685, "c": 4.373}, "sites": [["Ca", "2c", 0, 0.5, 0], ["B", "4j", 0.2792, 0.1844, 0], ["H", "4j", 0.0981, 0.1734, 0], ["H", "4j", 0.3336, 0.0111, 0], ["H", "8k", 0.2733, 0.6599, 0.2742]], "relaxed_in": "r²SCAN", "starting_structure": "a calculated one from the Materials Project"}, "values": {"mean_charges_e": {"Ca": 1.62, "B": 1.78, "H": -0.65}, "mean_basin_volumes_Å3": {"Ca": 13.2, "B": 3.6, "H": 9.6}}, "ground_state": {"method": "r²SCAN", "program": "our DFT code", "energy_above_hull_meV_per_atom": 9, "magnetic_order": "none"}, "notes_on_the_results": {"notes": ["The remaining notes are on the crystal's structure and ground state.", "The crystal's relaxation began in space group P-4 with 22 atoms in the primitive cell, and ended within 0.03 Å of the higher symmetry of space group P4_2/m.", "The crystal lies 9 meV per atom above another structure of this formula, one from the Materials Project in space group Fddd."]}, "run_times": {"this_property": ["Our DFT code, r²SCAN single point with Bader charges (22 atoms, 192 k-points): 19 s on 4 vCPUs (AMD EPYC)."]}}